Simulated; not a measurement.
{"formula": "Ca2Pd8As", "space_group": "Amm2", "property": "plasma frequency and Fermi velocity", "method": {"name": "r²SCAN", "program": "The DFT code and BoltzTraP2 26.3.1", "known_error": "In our tests on 28 metals, its plasma frequencies missed the measured ones by 13% in the median and were mostly too high, most of all in the magnets Fe and FeSn, at 1.7 and 2.6 times the measured."}, "notes": ["BoltzTraP2 interpolated the bands from 1192 irreducible k-points. The sums over the Fermi surface are at 300 K, without spin–orbit coupling. The plasma frequency is Drude's, unscreened. All electrons are taken to have one mean free path λ, which isn't calculated. Correlations that make electrons heavier are left out."], "structure": {"cell": {"a": 4.332, "b": 17.491, "c": 5.331}, "sites": [["Ca", "4d", 0, 0.1232, 0], ["Pd", "2a", 0, 0, 0.4945], ["Pd", "2b", 0.5, 0, 0.1537], ["Pd", "4d", 0, 0.2058, 0.4982], ["Pd", "4e", 0.5, 0.1149, 0.49], ["Pd", "4e", 0.5, 0.2498, 0.7464], ["As", "2b", 0.5, 0, 0.7196]], "relaxed_in": "r²SCAN", "starting_structure": "a calculated one, made by putting other elements into a structure from the Materials Project or the Crystallography Open Database and relaxing it with the learned potential PET-OMat"}, "values": {"plasma_frequency_eV": 3.44, "rms_fermi_velocity_1e5_m_per_s": 4.11, "resistivity_times_mean_free_path_1e-16_ohm_m2": 18.3, "lowest_plasma_frequency_eV": 2.39, "highest_plasma_frequency_eV": 3.95, "resistivity_times_mean_free_path_along_best_axis_1e-16_ohm_m2": 13.7, "resistivity_times_mean_free_path_along_worst_axis_1e-16_ohm_m2": 35.0}, "ground_state": {"method": "r²SCAN", "program": "dft", "energy_above_hull_meV_per_atom": 40, "magnetic_order": "none"}, "notes_on_the_results": {"notes": ["The plasma frequency is 3.95 eV along a, 3.77 along c and 2.39 along b, with a root mean square of 3.44. On their own k-mesh, these sums have 0.49 states per eV and atom at the Fermi level.", "The resistivity times λ is 13.7 × 10⁻¹⁶ Ω m² along a, 16.0 along c and 35.0 along b, with a harmonic mean of 18.3."]}, "run_times": {"this_property": ["r²SCAN single point with band energies, 8 runs (11 atoms, 240 k-points): from 16 s (bands at 79 k-points) to 43 s (bands at 320 k-points) on 16 vCPUs (AMD EPYC), summing to 4.2 min.", "BoltzTraP2, band interpolation and Boltzmann transport, 4 runs (11 atoms, 6 bands): from 3 s (79 irreducible k-points) to 8 s (1,192 irreducible k-points) on 4 vCPUs (AMD EPYC), summing to 19 s.", "Together these used 68 vCPU-minutes."]}}